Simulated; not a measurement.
{"formula": "Sr2UN3", "space_group": "Fddd", "property": "relaxed structure and formation energy", "method": {"name": "r²SCAN", "program": "dft", "known_error": "On compounds of Pa to Cm in our tests, with or without rVV10, it missed over 50 measured formation enthalpies by 0.07 to 0.08 eV per atom and 147 volumes by 2.2% on average. Its competing phases and elements may have used any of our builds. Put on one zero, their energies agreed within 0.13 meV per atom in nine of ten, but about one magnetic run in fifty ended in another state."}, "notes": ["A learned potential took the relaxation's first steps, and DFT finished it. No distortion of lower symmetry was looked for, except any that an order of spins or orbitals brings, so the crystal may be unstable against one.", "The values with spin–orbit coupling rest on a further run, with no atom moved and the spins started along c. All the others leave it out. With Pa to Cm we haven't tested the coupling's effect on the formation energy against measurement, and it can differ much between functionals and between programs.", "The hull is built from a list of measured and predicted phases of these elements, in the same method. Most of those were relaxed by a learned potential and then loosely by DFT, which in a few left the potential's cell as it was.", "In our tests the cohesive energies of Th to Cm missed by up to 1 eV per atom.", "A label such as Sr1 counts that element's sites, in the structure's order.", "The formation energy is relative to fcc Sr (ferromagnetic in r²SCAN, unlike the real metal; the moments lower that metal by about 8 meV per Sr atom), α-U and N₂ molecules.", "Our list of phases has no other structure of this formula, so none was compared.", "A partly filled 5f shell has several states in r²SCAN, and a calculation can end in one that is up to 0.1 eV per atom above the lowest, with another gap and another ranking of the magnetic orders. In our tests against measurement, r²SCAN bound U₂N₃ too strongly, by 0.12 to 0.15 eV per atom, though it had UN's formation energy right.", "The moments on uranium are the spins alone, without the orbital moment, which opposes the spin and is usually as large or larger. The real moments on uranium, and their order, may be quite different, or they may vanish.", "Uranium has no stable isotope, so this crystal is radioactive.", "With spin–orbit coupling a gap in r²SCAN is usually too narrow, so it needn't be nearer the real one than the gap without.", "r²SCAN can choose the wrong magnetic order, or give one to a crystal that really has none."], "structure": {"origin_choice": 2, "cell": {"a": 7.291, "b": 10.301, "c": 21.591}, "sites": [["Sr", "16g", 0.125, 0.125, 0.0428], ["Sr", "16g", 0.125, 0.125, 0.374], ["U", "16g", 0.125, 0.125, 0.5413], ["N", "16e", 0.4246, 0.125, 0.125], ["N", "32h", 0.1014, 0.3521, 0.7184]], "relaxed_in": "r²SCAN", "before_relaxation": {"source": "a guess, made by putting other elements into another crystal's structure, and relaxing or resizing it with learned potentials", "space_group": "Fddd", "origin_choice": 2, "cell": {"a": 7.312, "b": 10.315, "c": 21.649}, "sites": [["Sr", "16g", 0.125, 0.125, 0.0427], ["Sr", "16g", 0.125, 0.125, 0.3739], ["U", "16g", 0.125, 0.125, 0.5413], ["N", "16e", 0.4254, 0.125, 0.125], ["N", "32h", 0.1011, 0.3517, 0.7185]]}}, "values": {"formation_energy_eV_per_atom": -1.387, "energy_above_hull_meV_per_atom": 0, "cohesive_energy_eV_per_atom": 5.29, "band_gap_eV": 0.72, "gap_is_direct": true, "least_direct_gap_eV": 0.72, "density_g_per_cm3": 7.46, "volume_Å3_per_atom": 16.89, "magnetic_order": "antiferromagnetic", "kind_of_order_is_decided_in_this_method": true, "net_moment_μB_per_formula_unit": 0.0, "formation_energy_with_spin_orbit_eV_per_atom": -1.41, "band_gap_with_spin_orbit_eV": 0.6, "dimensions_of_bonding": 3, "is_polar": false, "nearest_neighbours_Å": {"U–N": 2.29, "Sr–N": 2.57}, "neighbours": {"Sr1": "6 N (2 at 2.57, 2 at 2.81 and 2 at 2.83 Å) [SrN₆ octahedron, angles 78 to 103°]", "Sr2": "6 N (2 at 2.60, 2 at 2.63 and 2 at 2.83 Å) [SrN₆ octahedron, angles 79 to 101°]", "U": "6 N (2 at 2.29, 2 at 2.32 and 2 at 2.36 Å), 9 Sr at 3.61 to 3.65 Å and 3 U at 3.62 Å [UN₆ octahedron, angles 78 to 97°]", "N1": "2 U at 2.32 Å (102° apart) and 4 Sr (2 at 2.60 and 2 at 2.81 Å)", "N2": "2 U at 2.29 and 2.36 Å and 4 Sr (1 at 2.57, 1 at 2.63 and 2 at 2.83 Å)"}, "shortest_distances_of_other_pairs_Å": {"Sr–Sr": 3.55}, "lowest_mixture_of_other_formulas": [{"formula": "Sr5U3N8", "space_group": "R-3m", "share_of_atoms": 0.667, "formation_energy_eV_per_atom": -1.352, "structure_is_from": "Alexandria"}, {"formula": "Sr3UN4", "space_group": "P2/c", "share_of_atoms": 0.333, "formation_energy_eV_per_atom": -1.288, "structure_is_from": "Alexandria"}], "energy_above_that_mixture_meV_per_atom": -56}, "notes_on_the_results": {"notes": ["Through its 6 N, Sr1 shares edges with 8 Sr and 4 U, and corners with 2 Sr (Sr–N–Sr 164°) and 4 U. Through its 6 N, Sr2 shares edges with 7 Sr and 5 U, and corners with 4 Sr (Sr–N–Sr 164°) and 2 U. Through its 6 N, U shares edges with 9 Sr and 3 U, and corners with 6 Sr.", "The relaxed crystal is itself among the listed phases, one built by analogy with a form of Sr₂PaN₃.", "The band gap is direct, at Γ. r²SCAN puts the filled 5f levels of uranium too high and the empty ones too low, so the real gap may be much wider than r²SCAN's.", "Spin–orbit coupling changes the gap by at most a third, and on average narrows the direct gaps by under a third of the least one, so the bands are taken not to be inverted by it."]}, "run_times": {"relaxation_and_ground_state": ["The learned potential PET-OMat, first guess at the structure, which DFT may not use (24 atoms): 13 s on 4 vCPUs (AMD EPYC).", "r²SCAN single point, 2 runs (24 atoms): 13 s (48 k-points, light settings) and 27 s (32 k-points, spin-polarised) on 4 vCPUs (AMD EPYC).", "r²SCAN single point, 13 runs (spin-polarised): from 12 s (24 atoms, 48 k-points, light settings) to 33 s (48 atoms, 36 k-points, light settings) on 16 vCPUs, summing to 4.4 min.", "r²SCAN relaxation (24 atoms, 48 k-points, spin-polarised, 7 steps): 3.7 min on 16 vCPUs (Intel Xeon).", "r²SCAN single point with band energies, 3 runs (24 atoms, spin-polarised): from 20 s (32 k-points, bands at 10 k-points) to 56 s (96 k-points, bands at 68 k-points) on 16 vCPUs (AMD EPYC), summing to 1.8 min.", "r²SCAN+SOC single point with band energies, 2 runs (24 atoms, 32 k-points): 37 s (bands at 10 k-points) and 92 s (with a search for the band edges over many further k-points) on 16 vCPUs (AMD EPYC).", "Together these used 3.3 vCPU-hours."]}}